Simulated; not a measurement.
{"formula": "Ti2MnPt", "space_group": "Fm-3m", "property": "orbital make-up of the electronic states", "method": {"name": "r²SCAN, with Löwdin's projections of the states", "program": "our DFT code", "known_error": "In our tests on 61 crystals, our DFT code and VASP agreed within 0.05 eV on a centre and 1 point on a share nine times in ten, but another choice of orbitals often changes a share by 10 to 60% of itself, and typically moves a centre by 0.1 eV, or by 0.3 for an early metal's d and 0.7 for a metal's p."}, "notes": ["Our DFT code projects the states on free atoms' orbitals, made orthogonal by Löwdin's method, and our own script averages over energy, so counts and shares are approximate.", "A shell's centre is the mean energy of the middle 80% of its filled states, over all its element's atoms, and its marks are the means around their 10% and 90% points. Its count includes its share of the bonds, so a formally empty shell has one too.", "Energies are from the Fermi level, and states are counted down to −12 eV, or −17 for Ti 3d. A shell may have gaps between its marks, so its centre is a mean and needn't be a level. Weight in a distant band can pull a mark far out, and the centre too.", "Densities of states are of both spins, and are converged to about 5%, except beside narrow peaks and in dips. Those at the Fermi level are averaged over about 0.1 eV, so beside a steep edge they take in its tail.", "The rest of the states lies in shells that aren't named, such as most elements' outer s, or in no orbital, as between the atoms. Most metals' empty p shells aren't projected on, so their neighbours' counts and shares take in part of that weight.", "These states are calculated without spin–orbit coupling, which would split Pt 5d.", "The remaining notes are on the crystal's structure and ground state.", "r²SCAN can give a metal moments that are too large, or that the real one lacks, and can choose the wrong order."], "values": {"filled_shells": {"Ti 3d": {"electrons_per_atom": 2.9, "centre_eV": -2.26, "lower_mark_eV": -5.1, "upper_mark_eV": -0.4}, "Mn 3d": {"electrons_per_atom": 5.9, "centre_eV": -2.16, "lower_mark_eV": -3.9, "upper_mark_eV": -0.5}, "Pt 5d": {"electrons_per_atom": 8.8, "centre_eV": -4.74, "lower_mark_eV": -5.4, "upper_mark_eV": -3.1}}, "states_at_the_fermi_level_per_eV_per_atom": 0.99, "mean_states_per_eV_per_atom_in_ranges_from_the_fermi_level": {"−1.5 to 0 eV": 0.83, "−0.3 to 0 eV": 0.77, "0 to 0.3 eV": 1.15, "0 to 1.5 eV": 1.31}, "shares_at_the_fermi_level_percent": {"Ti 3d": 46, "Mn 3d": 29, "Pt 5d": 10, "the rest": 15}, "states_at_the_fermi_level_per_eV_per_atom_of_its_element": {"Ti 3d": 0.92, "Mn 3d": 1.13, "Pt 5d": 0.4}}, "structure": {"cell": {"a": 6.225}, "sites": [["Ti", "8c", 0.25, 0.25, 0.25], ["Mn", "4a", 0, 0, 0], ["Pt", "4b", 0.5, 0.5, 0.5]], "relaxed_in": "r²SCAN", "starting_structure": "a calculated one from the Alexandria database"}, "ground_state": {"method": "r²SCAN", "program": "our DFT code", "energy_above_hull_meV_per_atom": 88, "magnetic_order": "ferrimagnetic"}, "notes_on_the_results": {"notes": ["Within 1.5 eV of the Fermi level the density of states, per eV and atom and averaged over about 0.1 eV, is highest (1.61) at +1.10 eV. Within 1.5 eV of the Fermi level it is lowest (0.48) at −1.40 eV.", "The remaining notes are on the crystal's structure and ground state.", "Another structure of this formula, one from OQMD in space group P4/mmm, lies 66 meV per atom below the crystal."]}, "run_times": {"this_property": ["Our DFT code, r²SCAN single point with density of states (4 atoms, 10×10×10 k-mesh, 18×18×18 k-mesh for the density of states, spin-polarised): 64 s on 4 vCPUs (Intel Xeon)."]}}